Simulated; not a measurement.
{"formula": "Y3PdGa12", "space_group": "P4/mmm", "property": "relaxed structure and formation energy", "method": {"name": "r²SCAN", "program": "dft", "known_error": "On alloys and other crystals with few anions or none in our tests, it missed measured formation enthalpies by 0.05 eV per atom and volumes by 1.5% on average. Its competing phases and elements may have used any of our builds. Put on one zero, their energies agreed within 0.13 meV per atom in nine of ten, but about one magnetic run in fifty ended in another state."}, "notes": ["The hull is built from a list of measured and predicted phases of these elements, in the same method. Most of those were relaxed by a learned potential and then loosely by DFT, which in a few left the potential's cell as it was.", "In our tests the cohesive energies of 22 transition metals missed by 0.4 eV per atom on average, and a compound carries its elements' errors in proportion.", "The states at the Fermi level are averaged over about 0.1 eV.", "A label such as Y1 counts that element's sites, in the structure's order.", "The formation energy is relative to hcp Y (ferromagnetic in r²SCAN, unlike the real metal; the moments lower that metal by about 40 meV per Y atom), fcc Pd (ferromagnetic in r²SCAN, unlike the real metal; the moments lower that metal by about 10 meV per Pd atom) and α-Ga.", "Our list of phases has no other structure of this formula, so none was compared."], "structure": {"cell": {"a": 4.188, "c": 16.8}, "sites": [["Y", "1a", 0, 0, 0], ["Y", "2g", 0, 0, 0.2619], ["Pd", "1b", 0, 0, 0.5], ["Ga", "1c", 0.5, 0.5, 0], ["Ga", "1d", 0.5, 0.5, 0.5], ["Ga", "2h", 0.5, 0.5, 0.2427], ["Ga", "4i", 0, 0.5, 0.1296], ["Ga", "4i", 0, 0.5, 0.3945]], "relaxed_in": "r²SCAN", "before_relaxation": {"source": "a calculated one from the Alexandria database", "space_group": "P4/mmm", "cell": {"a": 4.302, "c": 16.322}, "sites": [["Y", "1a", 0, 0, 0], ["Y", "2g", 0, 0, 0.2645], ["Pd", "1b", 0, 0, 0.5], ["Ga", "1c", 0.5, 0.5, 0], ["Ga", "1d", 0.5, 0.5, 0.5], ["Ga", "2h", 0.5, 0.5, 0.2578], ["Ga", "4i", 0, 0.5, 0.1314], ["Ga", "4i", 0, 0.5, 0.3941]]}}, "values": {"formation_energy_eV_per_atom": -0.438, "energy_above_hull_meV_per_atom": 102, "cohesive_energy_eV_per_atom": 3.6, "band_gap_eV": 0.0, "states_at_fermi_level_per_eV_per_atom": 0.35, "unenhanced_sommerfeld_coefficient_mJ_per_K2_per_mol_of_atoms": 0.83, "density_g_per_cm3": 6.82, "volume_Å3_per_atom": 18.41, "magnetic_order": "none", "dimensions_of_bonding": 3, "is_polar": false, "nearest_neighbours_Å": {"Ga–Ga": 2.74, "Pd–Ga": 2.74, "Y–Ga": 2.96}, "neighbours": {"Y1": "12 Ga (4 at 2.96 and 8 at 3.02 Å) [cuboctahedron]", "Y2": "12 Ga (4 at 2.98, 4 at 3.05 and 4 at 3.06 Å) [cuboctahedron]", "Pd": "12 Ga (8 at 2.74 and 4 at 2.96 Å) [cuboctahedron]", "Ga1": "4 Y at 2.96 Å and 8 Ga at 3.02 Å [cuboctahedron]", "Ga2": "8 Ga at 2.74 Å and 4 Pd at 2.96 Å [cuboctahedron]", "Ga3": "8 Ga (4 at 2.83 and 4 at 3.30 Å) and 4 Y at 2.98 Å [cuboctahedron]", "Ga4": "8 Ga (2 at 2.83, 4 at 2.96 and 2 at 3.02 Å) and 4 Y (2 at 3.02 and 2 at 3.05 Å) [cuboctahedron]", "Ga5": "2 Pd at 2.74 Å, 8 Ga (2 at 2.74, 4 at 2.96 and 2 at 3.30 Å) and 2 Y at 3.06 Å"}, "lowest_mixture_of_other_formulas": [{"formula": "Y4PdGa12", "space_group": "Im-3m", "share_of_atoms": 0.531, "formation_energy_eV_per_atom": -0.643, "structure_is_from": "the Materials Project"}, {"formula": "Y2PdGa12", "space_group": "P4/nbm", "share_of_atoms": 0.469, "formation_energy_eV_per_atom": -0.422, "structure_is_by_analogy": true}], "energy_above_that_mixture_meV_per_atom": 102}, "notes_on_the_results": {"notes": ["DFT reaches this structure both by itself and after a learned potential has taken the relaxation's first steps. No distortion of lower symmetry was looked for, except any that an order of spins or orbitals brings, so the crystal may be unstable against one.", "No moments survive from a start with parallel spins."]}, "run_times": {"relaxation_and_ground_state": ["The learned potential PET-MAD, first guess at the structure, which DFT may not use (16 atoms): 12 s on 4 vCPUs (AMD EPYC).", "r²SCAN single point, 8 runs (16 atoms): from 14 s (144 k-points, spin-polarised, light settings) to 25 s (32 k-points, spin-polarised) on 4 vCPUs, summing to 2.5 min.", "r²SCAN relaxation, 4 runs (16 atoms): from 14 s (288 k-points, 6 steps) to 37 s (144 k-points, 10 steps) on 16 vCPUs, summing to 98 s.", "r²SCAN relaxation (16 atoms, 50 k-points, 4 steps): 25 s on 4 vCPUs (Intel Xeon).", "r²SCAN single point with band energies (16 atoms, 196 k-points, bands at 102 k-points): 27 s on 16 vCPUs (Intel Xeon).", "Together these used 46 vCPU-minutes."]}}